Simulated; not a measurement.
{"formula": "Ti4VGa5", "space_group": "P4/mmm", "property": "electric field gradients and quadrupole couplings", "method": {"name": "r²SCAN", "program": "dft", "known_error": "In our tests on 74 crystals, none a known magnet or with a U, 83 quadrupole couplings lay typically 10% from the measured ones, but small ones can be far off, and in four salts with nearly degenerate d orbitals Fe's Mössbauer splittings were mostly 1.6 to 3 times too large."}, "notes": ["The gradients are for atoms at rest. Vzz is the tensor's principal value of largest size. A coupling is the size of eQVzz/h, for the isotope's tabulated quadrupole moment Q (Stone, IAEA, INDC(NDS)-0833, 2021). A site's number counts its element's sites in the structure's order.", "The gradients are those of the magnetic state, whose order, uneven filling of the orbitals or slight distortion can give a site a gradient or an asymmetry that the structure's symmetry forbids. Where it makes a site's atoms differ, the largest is given. An NQR line leaves out the hyperfine field of that order, which would split it."], "caution": "Some of these results are doubtful; see the notes after them.", "values": {"sites": {"Ti1": {"Vzz_1e21_V_per_m2": 2.97, "asymmetry": 0.0, "isotope": "49Ti", "quadrupole_coupling_size_MHz": 17.8, "highest_NQR_line_MHz": 3.8}, "Ti2": {"Vzz_1e21_V_per_m2": 2.91, "asymmetry": 0.0, "isotope": "49Ti", "quadrupole_coupling_size_MHz": 17.4, "highest_NQR_line_MHz": 3.73}, "V": {"Vzz_1e21_V_per_m2": 0.02}, "Ga1": {"Vzz_1e21_V_per_m2": -8.7, "asymmetry": 0.0, "Vzz_axis": "along c", "isotope": "69Ga", "quadrupole_coupling_size_MHz": 36.0, "highest_NQR_line_MHz": 18.0}, "Ga2": {"Vzz_1e21_V_per_m2": -8.0, "asymmetry": 0.0, "Vzz_axis": "along c", "isotope": "69Ga", "quadrupole_coupling_size_MHz": 33.1, "highest_NQR_line_MHz": 16.5}, "Ga3": {"Vzz_1e21_V_per_m2": -8.55, "asymmetry": 0.0, "Vzz_axis": "along c", "isotope": "69Ga", "quadrupole_coupling_size_MHz": 35.3, "highest_NQR_line_MHz": 17.7}}}, "structure": {"cell": {"a": 2.774, "c": 19.774}, "sites": [["Ti", "2g", 0, 0, 0.1982], ["Ti", "2g", 0, 0, 0.399], ["V", "1a", 0, 0, 0], ["Ga", "1d", 0.5, 0.5, 0.5], ["Ga", "2h", 0.5, 0.5, 0.097], ["Ga", "2h", 0.5, 0.5, 0.2987]], "relaxed_in": "r²SCAN", "starting_structure": "a calculated one from the Alexandria database"}, "ground_state": {"method": "r²SCAN", "program": "dft", "energy_above_hull_meV_per_atom": 12, "magnetic_order": "antiferromagnetic"}, "notes_on_the_results": {"notes": ["By Löwdin's projections, Ga1's p orbital along the axis of Vzz holds 1.02 electrons, and the two across it 0.76 each on average; Ga2's p orbital along the axis of Vzz holds 1.00 electrons, and the two across it 0.76 each on average; Ga3's p orbital along the axis of Vzz holds 1.01 electrons, and the two across it 0.76 each on average. These counts move charge from anions to cations, so they compare only between sites with like neighbours, and to about 0.03 electron. In our tests such counts followed large changes of a gradient, but not always those of about 10%.", "At Ti1, Ti2 and V, a coarser mesh of k-points may change the gradient by up to a quarter, or by 0.04 × 10²¹ V/m² where it is small.", "At V the asymmetry comes out as 0.00, and 51V's coupling and highest NQR line as 0.023 and 0.005 MHz. Only Vzz is given as a value, and it shows only that the gradient is near zero, since in a metal so small a one may be mostly the k-mesh's noise.", "The remaining notes are on the crystal's structure and ground state.", "Only some starts reach its moments, and DFT often gives such a metal moments that the real one lacks, so this one's may not be real."]}, "run_times": {"this_property": ["r²SCAN single point with electric field gradients, 2 runs (20 atoms, spin-polarised): 61 s (324 k-points) and 95 s (648 k-points) on 16 vCPUs (AMD EPYC).", "r²SCAN single point (20 atoms, 324 k-points, spin-polarised): 59 s on 16 vCPUs (AMD EPYC).", "Together these used 57 vCPU-minutes."]}}